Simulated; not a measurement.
{"formula": "C6H11N3O6", "space_group": "P-1", "property": "band gap", "method": {"name": "HSE06, without phonons or spin–orbit coupling, but for the values that name the coupling", "program": "dft", "known_error": "In our tests on crystals of molecules or rare-gas atoms, HSE06's gap was 2 to 4.6 eV narrower than our G₀W₀'s and 3.8 narrower than one measured band gap, though 0.3 above one edge of absorption."}, "notes": ["The nitrate ion also absorbs light near 4.1 eV, by an excitation within the ion, which a band gap leaves out (in water at 303 nm: Holliman et al., 2017, Sci. Rep. 7, 11105).", "Coordinates of k are in the reciprocal axes of the conventional cell."], "structure": {"cell": {"a": 6.278, "b": 6.444, "c": 11.44, "alpha": 88.44, "beta": 79.07, "gamma": 82.27}, "sites": [["C", "2i", 0.0608, 0.2193, 0.2523], ["C", "2i", 0.1314, 0.6764, 0.8864], ["C", "2i", 0.224, 0.6657, 0.5664], ["C", "2i", 0.2347, 0.1284, 0.3158], ["C", "2i", 0.2484, 0.1544, 0.0385], ["C", "2i", 0.2605, 0.6276, 0.7779], ["H", "2i", 0.1524, 0.5403, 0.5328], ["H", "2i", 0.1669, 0.6537, 0.975], ["H", "2i", 0.175, 0.1921, 0.6972], ["H", "2i", 0.1845, 0.8091, 0.5187], ["H", "2i", 0.1926, 0.1896, 0.9549], ["H", "2i", 0.2905, -0.0135, 0.0485], ["H", "2i", 0.2996, 0.1419, 0.565], ["H", "2i", 0.4003, 0.625, 0.5559], ["H", "2i", 0.426, 0.5501, 0.7549], ["H", "2i", 0.3876, 0.2358, 0.0426], ["H", "2i", 0.4825, 0.0424, 0.7022], ["O", "2i", 0.0359, 0.7788, 0.1872], ["O", "2i", 0.2096, 0.1452, 0.4241], ["O", "2i", 0.2249, 0.6089, 0.3088], ["O", "2i", 0.3211, 0.1674, 0.6451], ["O", "2i", 0.3515, 0.6023, 0.1182], ["O", "2i", 0.4068, 0.0323, 0.247], ["N", "2i", 0.0664, 0.2299, 0.1338], ["N", "2i", 0.1397, 0.6929, 0.6937], ["N", "2i", 0.2062, 0.6618, 0.2054]], "relaxed_in": "r²SCAN+rVV10", "starting_structure": "a measured one from the Crystallography Open Database"}, "values": {"band_gap_eV": 4.5, "gap_type": "indirect", "valence_top_at": "zone-boundary point k = (0, 0.5, 0)", "conduction_bottom_at": "zone-boundary point k = (0.5, 0, 0.5)", "least_direct_gap_eV": 4.59, "least_direct_gap_at": "zone-boundary point k = (0.5, 0, 0.5)", "band_gap_with_spin_orbit_eV": 4.5}, "ground_state": {"method": "r²SCAN+rVV10", "program": "dft", "energy_above_hull_meV_per_atom": 327, "band_gap_eV": 3.22, "magnetic_order": "none"}, "notes_on_the_results": {"notes": ["Spin–orbit coupling doesn't change the gap in r²SCAN on this structure, and so is taken not to change HSE06's.", "The remaining notes are on the crystal's structure and ground state.", "Its volume ends 7% smaller than in the measured structure from which it began. The calculation leaves out thermal and zero-point expansion."]}, "run_times": {"this_property": ["HSE06 single point with band energies (52 atoms, 12 k-points, bands at 6 k-points): 18 s on 16 vCPUs (AMD EPYC).", "r²SCAN single point, 2 runs (52 atoms): 8 s (24 k-points) and 19 s (96 k-points) on 16 vCPUs (AMD EPYC).", "r²SCAN single point with band energies, 3 runs (52 atoms, 24 k-points): from 9 s (bands at 24 k-points) to 20 s (bands at 107 k-points) on 16 vCPUs (AMD EPYC), summing to 38 s.", "r²SCAN+SOC single point with band energies (52 atoms, 24 k-points, with a search for the band edges over many further k-points): 19 s on 16 vCPUs (AMD EPYC).", "Together these used 27 vCPU-minutes.", "Of these, the runs added for a study of the band edges with spin–orbit coupling (methods run: r²SCAN, r²SCAN+SOC) used 22 vCPU-minutes.", "A calculation may also rest on runs that weren't added for it."]}}